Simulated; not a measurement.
{"formula": "Sc2ZrIr3", "space_group": "P4/mmm", "property": "optical response and colour of a metal", "method": {"name": "r²SCAN", "program": "dft", "known_error": "In our tests on 21 metals, its reflectance near 633 nm missed the measured one by 4 percentage points in the median, but by 19 to 28 in copper, TiN and AuAl₂, and in an earlier test by 38 in VN."}, "notes": ["The spectrum is that of independent particles, without local fields or spin–orbit coupling. The free electrons' damping isn't calculated, but taken as 0.1 eV. The transitions between bands are smeared by 0.1 eV, and their lifetimes, which would smooth peaks and dips, are left out.", "A reflectance is a flat surface's at normal incidence, and the colour is that of its mirror reflection in daylight. They and ε are means over polarisations. The film is free-standing and has that mean ε, and the sunlight is AM1.5G. The sphere is far smaller than the wavelength, and a value for a range is a mean over photon energy. The dip is the lowest clear local minimum from 390 to 750 nm, and its place is only rough.", "The lowest plasmon is taken as the first energy at which ε₁ rises through zero with an ε₂ under 2, or under 5 if that zero is sharp. The strongest peak of energy loss can lie far higher. Over 8 eV ε₁ often grazes zero, so the plasmon can be many eV wide, and another zero could have counted. Its energy hasn't been tested against measurement."], "structure": {"cell": {"a": 3.152, "c": 10.273}, "sites": [["Sc", "2g", 0, 0, 0.3385], ["Zr", "1a", 0, 0, 0], ["Ir", "1d", 0.5, 0.5, 0.5], ["Ir", "2h", 0.5, 0.5, 0.1697]], "relaxed_in": "r²SCAN", "starting_structure": "a calculated one from the Alexandria database"}, "values": {"unscreened_plasma_energy_of_free_electrons_eV": 5.19, "least_unscreened_plasma_energy_over_polarisations_eV": 3.7, "polarisation_of_plasmon_and_onset": "along c", "lowest_plasmon_eV": 13.21, "interband_onset_eV": null, "reflectance_percent": {"450 nm": 39, "550 nm": 50, "633 nm": 59, "650 nm": 61}, "permittivity_at_633_nm": {"ε1": -4.8, "ε2": 17}, "dip_in_reflectance": {"wavelength_nm": 390, "reflectance_percent": 39}, "interband_ε2": {"0.5 eV": 37, "0.75 eV": 39, "1 eV": 37, "1.25 eV": 32, "1.5 eV": 29, "2 eV": 16, "3 eV": 11, "5 eV": 16}, "plasmonic_quality_−ε1/ε2_at_633_nm": 0.29, "colour_CIELAB": {"L*": 76, "a*": 3, "b*": 12, "C*": 12}, "sunlight_absorbed_by_an_opaque_piece_percent": 40, "daylight_through_a_10_nm_film_percent": 30, "width_of_hyperbolic_range_eV": 0.0, "absorption_of_a_small_sphere_in_water_um2_per_um3": {"400 to 700 nm": 18, "700 to 1350 nm": 4.2}, "mean_interband_ε2_from_800_to_2500_nm": 35}, "ground_state": {"method": "r²SCAN", "program": "dft", "energy_above_hull_meV_per_atom": 32, "magnetic_order": "none"}, "notes_on_the_results": {"notes": ["The free electrons' plasma energy is 5.19 eV (3.7 across c and 7.3 along c). The plasmon is given for light polarised along c, where the crystal conducts best. That polarisation's ε₁ first rises through zero at 2.44 eV, but with an ε₂ of 6.8 that is too damped to count as a plasmon. The lowest zero that is sharp, or has little loss, is the plasmon at 13.21 eV.", "Up to 8 eV, the mean ε₂ of the transitions between bands has a local peak of 20 at 4.5 eV. For light polarised along c, the ε₂ of the transitions between bands is already over 1 at 0.3 eV, the lowest energy that is looked at, so no onset is given. A clear window, in which it stays under 1 just above the plasmon, is looked for only where the plasmon lies under 5 eV.", "At 633 nm, depending on the polarisation, it reflects 58% across c and 61% along c, a contrast of 3 points.", "The absorption of a small sphere of it in water has no strong, clear peak between 0.5 and 5 eV. The sphere's plasmon needs ε₁ near −3.5 and a small ε₂.", "From 0.58 eV to 1.20 eV, ε₁ is negative for one polarisation and positive for another, and that is the widest of several such stretches. But to count as hyperbolic it has to be larger in size than ε₂ in both, and no such range is 0.05 eV wide. Within that stretch it comes nearest at 0.74 eV, where ε is 4.3 + 55i across c and −74 + 25i along c."]}, "run_times": {"this_property": ["r²SCAN single point with independent-particle optics (6 atoms, 588 k-points, 147-point k-mesh for the optics, 105 bands, k·p interpolation between the k-points): 56 s on 4 vCPUs (AMD EPYC)."]}}